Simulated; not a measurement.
{"formula": "Pd2TiSb", "space_group": "P4/mmm", "property": "electric field gradients and quadrupole couplings", "method": {"name": "r²SCAN", "program": "our DFT code", "known_error": "In our tests on 74 crystals, 83 quadrupole couplings of various elements lay typically 10% from the measured ones, and within 25% four times in five, though small ones can be far off."}, "notes": ["The gradients are for atoms at rest. Vzz is the tensor's principal value of largest size. A coupling is the size of eQVzz/h, for the isotope's tabulated quadrupole moment Q (Stone, IAEA, INDC(NDS)-0833, 2021).", "Spin–orbit coupling is left out, which can move the gradients at and beside Sb. In our tests it moved some heavy elements' by next to nothing, and Bi's in Bi₂Se₃ by over half.", "The gradient at Pd is what is left of large parts that cancel. In our repeats of gradients over 0.3 × 10²¹ V/m² that passed our other checks, our DFT code's and VASP's sizes differed by over a quarter at 3 of 36 sites of Pd and 12 of 55 of Pt."], "caution": "Some of these results are doubtful; see the notes after them.", "values": {"sites": {"Pd": {"Vzz_1e21_V_per_m2": 2.61, "asymmetry": 0.21, "isotope": "105Pd", "quadrupole_coupling_size_MHz": 41.7, "highest_NQR_line_MHz": 12.4}, "Ti": {"Vzz_1e21_V_per_m2": -1.37, "asymmetry": 0.0, "isotope": "49Ti", "quadrupole_coupling_size_MHz": 8.21, "highest_NQR_line_MHz": 1.76}, "Sb": {"Vzz_1e21_V_per_m2": 19.4, "asymmetry": 0.0, "Vzz_axis": "along c", "isotope": "121Sb", "quadrupole_coupling_size_MHz": 255, "highest_NQR_line_MHz": 76.6}}}, "structure": {"cell": {"a": 4.023, "c": 4.115}, "sites": [["Pd", "2e", 0, 0.5, 0.5], ["Ti", "1a", 0, 0, 0], ["Sb", "1c", 0.5, 0.5, 0]], "relaxed_in": "r²SCAN", "starting_structure": "a calculated one from the Alexandria database"}, "ground_state": {"method": "r²SCAN", "program": "our DFT code", "energy_above_hull_meV_per_atom": 129, "magnetic_order": "none"}, "notes_on_the_results": {"notes": ["By Löwdin's projections, Sb's p orbital along the axis of Vzz holds 1.10 electrons, and the two across it 1.24 each on average. These counts move charge from anions to cations, so they compare only between sites with like neighbours, and to about 0.03 electron. In our tests an imbalance of under 0.2 electron followed the gradient poorly.", "At Pd and Ti, a coarser mesh of k-points may change the gradient by up to a quarter, or by 0.04 × 10²¹ V/m² where it is small."]}, "run_times": {"this_property": ["Our DFT code, r²SCAN single point with electric field gradients (4 atoms, 14,896 k-points): 23 s on 16 vCPUs (Intel Xeon).", "Our DFT code, r²SCAN single point with electric field gradients (4 atoms, 5,600 k-points): 42 s on 4 vCPUs (Intel Xeon).", "Our DFT code, r²SCAN single point (4 atoms, 3,136 k-points): 11 s on 4 vCPUs (AMD EPYC).", "Together these used 9.7 vCPU-minutes."]}}